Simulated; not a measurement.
{"material": "amorphous SiO₂/largely crystalline HfO₂ with an oxide layer of 75% Zr and 25% Lu", "family": "dipole layers between amorphous silica and largely crystalline hafnia", "design": {"dopant": "Zr", "codopant": "Lu", "share": 25}, "added_cations_1e14_per_cm2": {"Lu": 1.81, "Zr": 5.44}, "method": "Learned potentials made this structure. NEP89 quenched the two films, and PET-MAD relaxed them, and then, with every mass set to 25 u, melted the middle of the stack at 5000 K, held it at 3200 K for 4.5 ps, cooled it to 1400 K in 9 ps and then to 100 K, and relaxed it. r²SCAN at 500 eV (PAW, Γ point, dipole correction) then relaxed it for up to 12 steps, towards 0.12 eV/Å. Atoms tagged 0 stayed where the potentials put them, and those tagged 2 moved as one body. The undoped stacks' and crystalline oxides' values were calculated beforehand in the DFT code, with the same PAW files. A threshold shift is the vacuum step of a blank, which is the same stack with a layer of HfO₂, less this stack's.", "check_against_measurements": "This method missed its check: for six elements, differences between mean shifts were 0.32 V off, where 0.25 was allowed and predicting no change gives 0.44. That supports a large change's direction, and not its size. The other quantities are unchecked. No measured shift was compared for Lu. No measured shift was compared for Zr.", "limits": "There is no silicon channel, gate metal or fixed charge, and the layer was put at the interface by hand. The potentials have no explicit long-range electrostatics. PET-MAD's energies favour large dipoles more than r²SCAN's do, so it probably exaggerates differences between layers. The slab's free faces can set its gap. The melt's height is fixed by an assumed volume for each oxide, which the added thickness mostly repeats.", "note": "This is one small glass. Its step scatters from glass to glass by 0.6 to 1.2 V, depending on the layer, so only the mean of many is a prediction. A state's shares are as the DFT code divides it among the atoms, and another division would give other shares.", "zero_of_the_shifts": "The blank only adds HfO₂ to HfO₂, which should shift nothing, yet its vacuum step lies 0.26 ± 0.05 V from that of the stack with no layer, for an unknown cause. So the zero of these shifts is unsure by about that much, and those from the blank were mostly more negative than the measured ones. This layer's mean shift is negative from the blank and positive from the stack with no layer, so the calculation doesn't show which way it moves a threshold.", "threshold_shift_of_all_cells_V": {"mean": -0.093, "standard_error": 0.061, "cells": 127, "mean_from_the_stack_with_no_layer": 0.165}, "r2SCAN": {"vacuum_step_hafnia_less_silica_eV": -1.984, "slab_gap_eV": 4.417, "highest_filled_state_shares": {"O": 0.93, "Si": 0.02, "Hf": 0.01, "Zr": 0.02, "Lu": 0.03}, "lowest_empty_state_shares": {"O": 0.39, "Si": 0.0, "Hf": 0.61, "Zr": 0.01, "Lu": 0.0}, "threshold_shift_V": 0.143, "largest_force_left_eV_per_angstrom": 0.118, "dopants": {"Lu": {"effective_coordination_number": 6.08, "oxygen_bond_angstrom": 2.278, "share_of_its_oxygens_on_Si": 0.75, "share_of_its_oxygens_on_Hf": 0.17}, "Zr": {"effective_coordination_number": 5.55, "oxygen_bond_angstrom": 2.104, "share_of_its_oxygens_on_Si": 0.36, "share_of_its_oxygens_on_Hf": 0.56}}, "Si_O_Si_bridges": 43, "oxygens_on_one_Si": 11, "O_O_bonds": 0}, "structure_from_the_learned_potentials": {"cell_angstrom": [10.5, 10.5, 30.0], "elements": "O Si O Si O O Si Si O Si O Si O O O O Si O O O O Si Si O O O Si O O O O O Si O O O O Si O O O O Si O O Si Si Si O O O Si O O Si O O O O O O Si Si O O O O O Si Si Si Si O Hf O O Hf O O O Hf Hf O O O Hf O Hf O Hf O O Hf O O O O Hf O O O O O Hf Hf O O Hf Hf O O Hf Hf O Hf O O Hf O O O O O O O O Hf O Hf O Hf O O O O O O Hf O O O Hf Hf Hf O O O O O Zr O Zr Zr O O O O Lu O Zr O Zr O Lu Zr O O", "tags": "00111000011111000101011110011001010101110110101111110011011000000000001111222222211212111121222212111111212122222222212111122221112212121111211111111111111111111111111", "positions_angstrom": [[10.264, 2.8, 5.774], [2.263, 7.018, 7.319], [6.46, 9.505, 13.809], [7.56, 2.891, 11.23], [3.997, 8.886, 10.202], [3.798, 2.827, 8.564], [10.419, 5.594, 7.814], [8.931, 3.667, 6.283], [3.517, 6.931, 6.316], [6.318, 8.51, 12.535], [3.67, 2.718, 13.45], [4.746, 2.516, 9.928], [7.839, 4.418, 11.853], [4.53, 0.963, 10.428], [2.628, 7.058, 8.899], [5.298, 7.05, 8.14], [6.586, 6.3, 8.732], [8.302, 1.694, 12.271], [7.691, 7.498, 8.797], [9.012, 6.493, 10.823], [1.378, 5.684, 7.136], [9.882, 1.13, 12.61], [3.632, 1.349, 14.312], [8.039, 5.518, 16.001], [0.11, 0.347, 11.369], [4.754, 1.205, 6.622], [3.985, 2.627, 6.959], [6.279, 9.438, 11.178], [0.356, 2.301, 13.099], [5.816, 10.239, 8.593], [1.142, 0.468, 6.405], [2.308, 1.687, 15.231], [9.658, 3.0, 8.845], [6.113, 2.771, 12.529], [2.437, 2.69, 6.411], [4.534, 5.152, 13.031], [10.167, 6.987, 8.591], [7.617, 5.947, 11.419], [4.872, 7.832, 12.9], [7.836, 3.255, 17.373], [7.506, 3.908, 5.497], [1.461, 8.569, 10.88], [5.162, 9.998, 10.104], [3.308, 9.922, 7.715], [8.913, 2.665, 10.213], [5.055, 7.336, 6.552], [0.416, 9.667, 10.292], [9.078, 7.54, 9.603], [6.429, 5.859, 10.281], [6.39, 2.732, 10.012], [9.439, 9.022, 10.08], [3.783, 6.592, 12.841], [1.452, 8.335, 6.811], [1.031, 9.946, 8.811], [2.791, 7.814, 10.318], [4.11, 3.54, 11.008], [5.306, 8.948, 6.329], [3.112, 6.642, 11.386], [7.236, 7.165, 12.452], [5.923, 6.235, 5.687], [10.247, 4.506, 8.997], [1.723, 9.815, 7.39], [6.281, 4.722, 6.258], [6.855, 5.044, 7.748], [4.933, 3.802, 6.33], [8.547, 2.899, 7.666], [9.44, 5.187, 6.593], [0.447, 2.175, 8.26], [0.943, 2.064, 6.69], [4.836, 10.209, 7.287], [4.674, 3.586, 12.529], [8.011, 3.899, 15.86], [4.047, 5.299, 20.83], [0.55, 9.313, 19.124], [0.613, 6.397, 24.44], [0.608, 8.839, 24.501], [9.362, 2.451, 24.078], [2.358, 6.446, 22.481], [4.108, 6.396, 24.438], [2.36, 1.199, 22.497], [2.358, 7.692, 24.07], [4.152, 3.928, 19.151], [9.503, 7.928, 18.714], [9.359, 9.171, 22.688], [7.706, 5.296, 20.876], [5.861, 2.451, 24.079], [4.245, 0.029, 20.851], [5.887, 1.28, 20.358], [0.046, 7.88, 15.711], [2.244, 6.591, 20.272], [5.856, 6.45, 22.48], [6.297, 0.35, 18.483], [0.612, 5.034, 22.963], [2.359, 3.917, 22.681], [7.61, 8.839, 24.503], [0.61, 3.596, 24.497], [7.555, 2.49, 20.723], [9.359, 7.695, 24.071], [9.667, 2.964, 19.442], [5.742, 8.164, 18.537], [0.608, 0.27, 20.765], [3.903, 7.762, 20.138], [4.145, 2.538, 20.589], [9.351, 6.653, 20.381], [4.11, 10.286, 22.979], [2.426, 10.354, 18.915], [9.362, 6.447, 22.484], [0.609, 4.157, 18.536], [7.611, 10.287, 22.981], [5.861, 3.922, 22.684], [7.611, 1.154, 24.456], [2.36, 2.449, 24.079], [0.61, 10.286, 22.98], [9.363, 3.917, 22.679], [7.613, 5.033, 22.96], [0.613, 1.152, 24.456], [4.108, 8.837, 24.499], [9.2, 1.281, 20.412], [4.111, 1.151, 24.454], [9.341, 3.415, 15.106], [7.748, 0.75, 16.047], [9.122, 5.404, 18.699], [1.952, 2.516, 19.143], [5.861, 9.175, 22.691], [7.613, 3.596, 24.494], [5.86, 1.203, 22.497], [5.859, 7.693, 24.07], [0.59, 7.92, 20.668], [7.53, 9.184, 18.815], [7.536, 7.774, 20.324], [4.109, 5.033, 22.962], [2.359, 9.172, 22.688], [5.822, 5.241, 18.957], [9.361, 1.198, 22.498], [3.567, 7.541, 16.475], [7.608, 6.399, 24.434], [3.414, 10.425, 13.631], [2.595, 1.169, 20.48], [0.544, 5.281, 20.642], [7.521, 10.453, 20.8], [4.109, 3.594, 24.495], [7.657, 3.971, 19.317], [3.755, 8.691, 18.133], [5.697, 6.772, 20.253], [2.48, 5.104, 18.788], [9.445, 0.186, 13.926], [4.023, 2.517, 17.437], [0.52, 10.439, 17.011], [8.153, 8.662, 16.805], [1.774, 6.724, 15.771], [6.7, 3.138, 15.257], [9.388, 10.03, 15.908], [0.813, 3.241, 14.836], [1.889, 7.835, 18.486], [5.078, 1.184, 15.126], [2.858, 7.213, 14.03], [3.684, 10.154, 16.729], [4.312, 9.018, 14.825], [5.956, 2.793, 18.888], [9.258, 6.782, 16.936], [1.611, 5.006, 14.748], [6.096, 1.883, 16.961], [9.25, 10.448, 18.91], [7.034, 1.211, 14.013], [2.289, 1.316, 17.258], [0.507, 5.681, 17.08], [0.906, 2.939, 16.918]]}, "structure_after_r2SCAN": {"cell_angstrom": [10.5, 10.5, 30.0], "elements": "O Si O Si O O Si Si O Si O Si O O O O Si O O O O Si Si O O O Si O O O O O Si O O O O Si O O O O Si O O Si Si Si O O O Si O O Si O O O O O O Si Si O O O O O Si Si Si Si O Hf O O Hf O O O Hf Hf O O O Hf O Hf O Hf O O Hf O O O O Hf O O O O O Hf Hf O O Hf Hf O O Hf Hf O Hf O O Hf O O O O O O O O Hf O Hf O Hf O O O O O O Hf O O O Hf Hf Hf O O O O O Zr O Zr Zr O O O O Lu O Zr O Zr O Lu Zr O O", "tags": "00111000011111000101011110011001010101110110101111110011011000000000001111222222211212111121222212111111212122222222212111122221112212121111211111111111111111111111111", "positions_angstrom": [[10.264, 2.8, 5.774], [2.263, 7.018, 7.319], [6.376, 9.408, 13.791], [7.523, 2.85, 11.188], [3.988, 8.866, 10.203], [3.798, 2.827, 8.564], [10.419, 5.594, 7.814], [8.931, 3.667, 6.283], [3.517, 6.931, 6.316], [6.27, 8.423, 12.511], [3.616, 2.607, 13.374], [4.732, 2.49, 9.91], [7.789, 4.365, 11.858], [4.529, 0.939, 10.431], [2.628, 7.058, 8.899], [5.298, 7.05, 8.14], [6.586, 6.3, 8.732], [8.223, 1.6, 12.188], [7.691, 7.498, 8.797], [8.987, 6.429, 10.805], [1.378, 5.684, 7.136], [9.794, 1.046, 12.531], [3.501, 1.23, 14.203], [7.801, 5.375, 15.87], [0.087, 0.314, 11.32], [4.754, 1.205, 6.622], [3.985, 2.627, 6.959], [6.258, 9.376, 11.171], [0.25, 2.231, 13.02], [5.816, 10.239, 8.593], [1.142, 0.468, 6.405], [2.173, 1.576, 15.112], [9.658, 3.0, 8.845], [6.066, 2.696, 12.474], [2.437, 2.69, 6.411], [4.492, 5.063, 13.037], [10.167, 6.987, 8.591], [7.594, 5.894, 11.414], [4.834, 7.722, 12.859], [7.654, 3.093, 17.238], [7.506, 3.908, 5.497], [1.463, 8.543, 10.883], [5.154, 9.973, 10.096], [3.308, 9.922, 7.715], [8.904, 2.665, 10.208], [5.055, 7.336, 6.552], [0.417, 9.625, 10.274], [9.073, 7.503, 9.608], [6.409, 5.848, 10.276], [6.372, 2.708, 9.964], [9.445, 8.968, 10.104], [3.736, 6.491, 12.803], [1.452, 8.335, 6.811], [1.031, 9.946, 8.811], [2.79, 7.791, 10.316], [4.086, 3.512, 10.981], [5.306, 8.948, 6.329], [3.097, 6.576, 11.34], [7.233, 7.111, 12.459], [5.923, 6.235, 5.687], [10.247, 4.506, 8.997], [1.723, 9.815, 7.39], [6.281, 4.722, 6.258], [6.855, 5.044, 7.748], [4.933, 3.802, 6.33], [8.547, 2.899, 7.666], [9.44, 5.187, 6.593], [0.447, 2.175, 8.26], [0.943, 2.064, 6.69], [4.836, 10.209, 7.287], [4.631, 3.509, 12.501], [7.815, 3.759, 15.733], [3.856, 5.088, 20.682], [0.36, 9.11, 18.982], [0.41, 6.184, 24.286], [0.405, 8.626, 24.348], [9.159, 2.238, 23.925], [2.156, 6.233, 22.327], [3.905, 6.183, 24.284], [2.157, 0.986, 22.343], [2.156, 7.479, 23.916], [3.976, 3.724, 18.994], [9.326, 7.724, 18.579], [9.156, 8.958, 22.534], [7.503, 5.096, 20.725], [5.658, 2.238, 23.925], [4.045, -0.178, 20.694], [5.69, 1.069, 20.206], [-0.125, 7.707, 15.585], [2.059, 6.381, 20.115], [5.653, 6.237, 22.326], [6.095, 0.14, 18.338], [0.409, 4.82, 22.809], [2.156, 3.704, 22.528], [7.407, 8.626, 24.349], [0.407, 3.382, 24.344], [7.363, 2.269, 20.586], [9.156, 7.482, 23.918], [9.471, 2.76, 19.31], [5.555, 7.967, 18.421], [0.408, 0.058, 20.622], [3.708, 7.549, 20.003], [3.954, 2.326, 20.426], [9.162, 6.449, 20.228], [3.907, 10.072, 22.825], [2.228, 10.157, 18.782], [9.159, 6.234, 22.33], [0.417, 3.965, 18.397], [7.408, 10.074, 22.828], [5.658, 3.708, 22.53], [7.408, 0.94, 24.302], [2.157, 2.235, 23.926], [0.407, 10.072, 22.826], [9.16, 3.704, 22.526], [7.41, 4.82, 22.807], [0.41, 0.938, 24.302], [3.905, 8.624, 24.346], [9.007, 1.069, 20.26], [3.908, 0.938, 24.301], [9.156, 3.306, 14.979], [7.613, 0.589, 15.951], [8.936, 5.207, 18.552], [1.728, 2.319, 19.017], [5.658, 8.962, 22.538], [7.41, 3.383, 24.34], [5.657, 0.99, 22.343], [5.656, 7.48, 23.916], [0.408, 7.712, 20.523], [7.34, 8.978, 18.667], [7.358, 7.562, 20.17], [3.906, 4.82, 22.809], [2.156, 8.958, 22.534], [5.635, 5.038, 18.805], [9.158, 0.984, 22.344], [3.436, 7.394, 16.394], [7.405, 6.185, 24.28], [3.281, 10.308, 13.513], [2.394, 0.974, 20.332], [0.356, 5.068, 20.487], [7.325, 10.237, 20.648], [3.906, 3.381, 24.342], [7.49, 3.755, 19.186], [3.573, 8.524, 18.025], [5.516, 6.557, 20.1], [2.297, 4.899, 18.631], [9.344, 0.08, 13.818], [3.834, 2.328, 17.33], [0.346, 10.251, 16.877], [7.979, 8.474, 16.679], [1.63, 6.592, 15.684], [6.513, 2.98, 15.14], [9.232, 9.845, 15.767], [0.647, 3.149, 14.747], [1.701, 7.64, 18.328], [4.934, 1.009, 15.028], [2.79, 7.104, 13.973], [3.497, 10.002, 16.613], [4.185, 8.916, 14.742], [5.784, 2.593, 18.758], [9.074, 6.601, 16.791], [1.532, 4.878, 14.678], [5.935, 1.698, 16.84], [9.061, 10.246, 18.759], [6.931, 1.096, 13.911], [2.101, 1.135, 17.122], [0.322, 5.495, 16.936], [0.698, 2.737, 16.793]]}, "run_times": ["melt and quench of 2 cells with the learned potential PET-MAD, 64 runs (167 atoms): 2,313 to 8,141 s each on 4 vCPUs (AMD EPYC, Intel Xeon).", "r²SCAN relaxation, 128 runs (167 atoms): 123 to 738 s each on 16 vCPUs (AMD EPYC, Intel Xeon).", "HSE06 single point, 4 runs (167 atoms): 659 to 696 s each on 16 vCPUs (AMD EPYC)."]}